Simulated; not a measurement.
{"formula": "C2H6AlCl3Se", "space_group": "Pbcm", "property": "effective masses", "method": {"name": "r²SCAN+rVV10 without spin–orbit coupling or phonons, as the bare bands' conductivity masses, averaged over each edge's carriers at 300 K", "program": "The DFT code and BoltzTraP2 26.3.1", "known_error": "We have no test on crystals of molecules, whose masses depend strongly on the functional, and whose real carriers often hop as small polarons."}, "notes": ["A carrier's mass is the harmonic mean over directions.", "The distance to the next band is the least at one k-point, among the states within 0.1 eV of the edge.", "Coordinates of k are in the reciprocal axes of the conventional cell.", "The remaining notes are on the crystal's structure and ground state.", "In a crystal of molecules, the gap in r²SCAN+rVV10 was typically 35 to 45% narrower than by G₀W₀ in our tests."], "structure": {"cell": {"a": 6.143, "b": 12.519, "c": 10.283}, "sites": [["Al", "4d", 0.0504, 0.0583, 0.25], ["C", "8e", 0.3452, 0.6435, 0.6094], ["H", "8e", 0.2556, 0.6388, 0.5185], ["H", "8e", 0.4276, 0.7199, 0.6199], ["H", "8e", 0.458, 0.5771, 0.6187], ["Se", "4d", 0.1323, 0.8632, 0.25], ["Cl", "4d", 0.2957, 0.5719, 0.25], ["Cl", "8e", 0.1846, 0.1208, 0.0753]], "relaxed_in": "r²SCAN+rVV10", "starting_structure": "a measured one from the Crystallography Open Database"}, "values": {"electron_mass_mₑ": 1.3, "electron_masses_by_direction_mₑ": {"along c": 1.0, "along a": 1.4, "along b": 1.5}, "electron_density_of_states_mass_mₑ": 1.9, "effective_density_of_conduction_states_at_300_K_per_cm3": 6.7e+19, "conduction_bottom_at": "near k = (0, 0, 0.39)", "distance_to_the_next_conduction_band_eV": 0.0, "hole_mass_mₑ": 2.6, "hole_masses_by_direction_mₑ": {"along b": 1.1, "along c": 7.9, "along a": 8.7}, "hole_density_of_states_mass_mₑ": 3.7, "effective_density_of_valence_states_at_300_K_per_cm3": 1.8e+20, "valence_top_at": "zone-boundary point k = (0.5, 0, 0)", "distance_to_the_next_valence_band_eV": 0.0}, "ground_state": {"method": "r²SCAN+rVV10", "program": "dft", "energy_above_hull_meV_per_atom": 36, "magnetic_order": "none"}, "run_times": {"this_property": ["r²SCAN+rVV10 single point with band energies, 7 runs (52 atoms, 12 k-points): from 7 s (bands at 2 k-points) to 91 s (bands at 134 k-points) on 16 vCPUs, summing to 5.3 min.", "BoltzTraP2, band interpolation and Boltzmann transport (52 atoms, 8 bands, 537 irreducible k-points): 12 s on 4 vCPUs (AMD EPYC).", "Together these used 85 vCPU-minutes."]}}